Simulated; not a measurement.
{"formula": "Ca4PtO6", "space_group": "R-3c", "property": "pair of antisites", "of": {"defect": "Ca and Pt on each other's sites", "charge": 0}, "method": {"name": "r²SCAN supercell, relaxed in a fixed cell", "program": "dft", "known_error": "It wasn't checked against measurement; in our tests larger cells changed it by up to 0.52 eV, and may change it by more where the two atoms aren't neighbours or leave their sites."}, "notes": ["Two nearby atoms of unlike elements, from among Ca and Pt, were exchanged in a supercell of 88 atoms that repeats every 11.2 Å, and all atoms were relaxed in the fixed cell.", "Only the neutral defect was calculated, though in a crystal with a gap a charged one may cost less.", "An element's sites are numbered in the order in which the structure lists them.", "The values leave out spin–orbit coupling.", "The remaining notes are on the crystal's structure and ground state.", "In our tests on compounds of Rh, Ir, Pd, Pt or Au with oxygen or a halogen, the gap in r²SCAN was typically 30 to 50% narrower than HSE06's, which may itself be too wide."], "structure": {"cell": {"a": 9.317, "c": 11.209}, "sites": [["Ca", "6a", 0, 0, 0.25], ["Ca", "18e", 0.3635, 0, 0.25], ["Pt", "6b", 0, 0, 0], ["O", "36f", 0.0334, 0.1923, 0.3951]], "relaxed_in": "r²SCAN", "starting_structure": "a measured one from the Crystallography Open Database"}, "values": {"energy_to_exchange_two_nearby_atoms_eV": 3.63}, "ground_state": {"method": "r²SCAN", "program": "dft", "energy_above_hull_meV_per_atom": 5, "magnetic_order": "none"}, "notes_on_the_results": {"notes": ["The cheapest pair is Ca1–Pt (2.80 Å), whose exchange takes 3.63 eV.", "The mean distance to the atoms that were nearest to each site goes from 2.32 to 2.07 Å with Pt on Ca1's site (6 O) and from 2.03 to 2.23 Å with Ca on Pt's site (6 O). The distances that shorten by 0.4 Å or more, to under 3.6 Å, are 3 Ca–O from 4.12 to 3.54 Å, 3 O–O from 3.30 to 2.89 Å and 3 O–O from 4.14 to 3.40 Å.", "The crystal's gap in r²SCAN is 2.86 eV, and the swap leaves 4.0 empty states in it, about 2.4 eV above the valence band.", "One Ca lies 6.4 Å away, about as far as the supercell reaches, yet its bond to one O, which is 4.6 Å from the defect, goes from 2.73 to 2.56 Å. So the distortion may be that of the defect and its copies together, and a lone one's may differ. A learned potential (PET-OMat) gave DFT its first guess. It also pushed the atoms around this pair to look for other minima, and the lowest that it reached in that way led DFT to a higher form. Also relaxed: Ca1–Pt (2.80 Å) from a pushed guess, 0.82 eV higher. A further pair was relaxed only with that potential, which puts Ca2–Pt (3.12 Å) higher, though it can misrank them."]}, "run_times": {"this_property": ["The learned potential PET-OMat, relaxations of a supercell with an antisite pair (88 atoms, 2 defect positions): 63 s on 16 vCPUs (AMD EPYC).", "r²SCAN relaxation in a fixed cell, 4 runs (88 atoms, 4 k-points): from 27 s (5 steps) to 3.2 min (spin-polarised, 7 steps) on 16 vCPUs (Intel Xeon), summing to 4.7 min.", "r²SCAN single point, 6 runs (88 atoms): from 33 s to 73 s (both of those: 4 k-points, spin-polarised) on 16 vCPUs (Intel Xeon), summing to 5.5 min.", "r²SCAN single point, 2 runs (22 atoms): 8 s (16 k-points) and 15 s (108 k-points) on 4 vCPUs (Intel Xeon).", "Together these used 3.0 vCPU-hours.", "Its runs, timed or not, include those on the perfect crystal."]}}